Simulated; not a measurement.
{"formula": "TiW", "space_group": "Fd-3m", "property": "relaxed structure and formation energy", "method": {"name": "r²SCAN", "program": "our DFT code", "known_error": "On alloys and other crystals with few anions or none in our tests, it missed measured formation enthalpies by 0.05 eV per atom and volumes by 1.5% on average. Its competing phases and elements may have used one too. Put on one zero, their energies agreed within 0.13 meV per atom in nine of ten, but about one magnetic run in fifty ended in another state."}, "notes": ["A learned potential took the relaxation's first steps, and DFT finished it. No distortion of lower symmetry was looked for, except any that an order of spins or orbitals brings, so the crystal may be unstable against one.", "The values with spin–orbit coupling rest on a further run, with no atom moved and the spins started along c. All the others leave it out. In our tests on six compounds, our DFT code and VASP differed by 0.01 eV per atom on average in the coupling's effect on the formation energy.", "The hull is built from a list of measured and predicted phases of these elements, in the same method. Most of those were relaxed by a learned potential and then loosely by DFT, which in a few left the potential's cell as it was.", "In our tests the cohesive energies of 22 transition metals missed by 0.4 eV per atom on average, and a compound carries its elements' errors in proportion.", "The states at the Fermi level are averaged over about 0.1 eV.", "The formation energy is relative to ω-Ti (lower in r²SCAN than its usual form) and bcc W.", "r²SCAN can give a metal moments that are too large, or that the real one lacks, and can choose the wrong order."], "structure": {"origin_choice": 2, "cell": {"a": 6.366}, "sites": [["Ti", "8a", 0.125, 0.125, 0.125], ["W", "8b", 0.375, 0.375, 0.375]], "relaxed_in": "r²SCAN", "before_relaxation": {"source": "an ordered model of a disordered alloy, made by putting other elements into a structure from the Materials Project or the Crystallography Open Database and relaxing it with the learned potential PET-OMat", "space_group": "Fd-3m", "origin_choice": 2, "cell": {"a": 6.38}, "sites": [["Ti", "8a", 0.125, 0.125, 0.125], ["W", "8b", 0.375, 0.375, 0.375]]}}, "values": {"formation_energy_eV_per_atom": -0.017, "energy_above_hull_meV_per_atom": 36, "cohesive_energy_eV_per_atom": 6.34, "band_gap_eV": 0.0, "states_at_fermi_level_per_eV_per_atom": 1.38, "unenhanced_sommerfeld_coefficient_mJ_per_K2_per_mol_of_atoms": 3.26, "density_g_per_cm3": 11.93, "volume_Å3_per_atom": 16.12, "magnetic_order": "ferromagnetic", "kind_of_order_is_decided_in_this_method": true, "net_moment_μB_per_formula_unit": 0.84, "formation_energy_with_spin_orbit_eV_per_atom": -0.003, "band_gap_with_spin_orbit_eV": 0.0, "states_at_fermi_level_with_spin_orbit_per_eV_per_atom": 1.33, "dimensions_of_bonding": 3, "is_polar": false, "nearest_neighbours_Å": {"Ti–Ti": 2.76, "W–W": 2.76}, "neighbours": {"Ti": "4 Ti at 2.76 Å and 10 W (4 at 2.76 and 6 at 3.18 Å)", "W": "4 W at 2.76 Å and 10 Ti (4 at 2.76 and 6 at 3.18 Å)"}, "lowest_mixture_of_other_formulas": [{"formula": "TiW4", "space_group": "R-3m", "share_of_atoms": 0.625, "formation_energy_eV_per_atom": -0.085, "structure_is_from": "our own calculations"}, {"formula": "Ti", "share_of_atoms": 0.375}], "energy_above_that_mixture_meV_per_atom": 36}, "notes_on_the_results": {"notes": ["Another structure of this formula, one from OQMD in space group Cmmm, lies 9 meV per atom above the crystal."]}, "run_times": {"relaxation_and_ground_state": ["The learned potential PET-MAD, first guess at the structure, which DFT may not use (4 atoms): 10 s on 4 vCPUs (Intel Xeon).", "Our DFT code, r²SCAN single point, 5 runs: from 4 s (4 atoms, 9×9×9 k-mesh, light settings) to 12 s (8 atoms, 432 k-points, spin-polarised, light settings) on 4 vCPUs (AMD EPYC), summing to 35 s.", "Our DFT code, r²SCAN single point, 3 runs (spin-polarised): from 12 s (8 atoms, 1,728 k-points) to 38 s (16 atoms, 864 k-points) on 16 vCPUs (AMD EPYC), summing to 68 s.", "Our DFT code, r²SCAN relaxation (4 atoms, 8×8×8 k-mesh, spin-polarised, 4 steps): 12 s on 4 vCPUs (AMD EPYC).", "Our DFT code, r²SCAN relaxation, 5 runs (spin-polarised): from 5 s (4 atoms, 3,456 k-points, 5 steps) to 59 s (16 atoms, 864 k-points, 4 steps) on 16 vCPUs (AMD EPYC), summing to 1.7 min.", "Our DFT code, r²SCAN single point, 3 runs (spin-polarised, light settings): from 11 s (4 atoms, 9×9×9 k-mesh) to 77 s (8 atoms, 432 k-points) on 4 vCPUs (AMD EPYC), summing to 2.0 min.", "Our DFT code, r²SCAN single point with band energies (4 atoms, 3,456 k-points, bands at 132 k-points, spin-polarised): 11 s on 4 vCPUs (AMD EPYC).", "Our DFT code, r²SCAN single point with density of states (4 atoms, 13×13×13 k-mesh, spin-polarised): 8 s on 4 vCPUs (AMD EPYC).", "Our DFT code, r²SCAN+SOC single point with density of states (4 atoms, 13×13×13 k-mesh): 52 s on 16 vCPUs (AMD EPYC).", "Together these used 72 vCPU-minutes."]}}